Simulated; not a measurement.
{"formula": "Rb3LiTc2O8", "space_group": "P-3m1", "property": "magnetic ground state among collinear orders", "method": {"name": "r²SCAN", "program": "dft", "known_error": "On insulators without a U in our tests, it told rightly whether a magnet has a net moment or is an antiferromagnet in 124 of 135, missed measured ordered moments by 0.4 μB on average, and gave an order to 9 of 22 that really have none. Its competing phases and elements may have used any of our builds. Put on one zero, their energies agreed within 0.13 meV per atom in nine of ten, but about one magnetic run in fifty ended in another state."}, "notes": ["The moments are spins alone, and a site's is that within a sphere whose radius is about 0.4 of its atom's shortest bond. That holds only a third to three quarters of a 4d or 5d ion's spin.", "A label such as O1 counts that element's sites, in the structure's order."], "caution": "Some of these results are doubtful; see the notes after them.", "values": {"magnetic_order": "antiferromagnetic", "kind_of_order_is_decided_in_this_method": false, "net_moment_μB_per_formula_unit": 0.0, "site_moments_μB": {"Tc": [0.4, -0.4], "O1": [0.05, -0.05], "O2": [0.08, -0.08, 0.05, -0.05]}, "list_of_orders_from_another_structure_or_filling": [{"order": "the ground state's order (spins opposed in all of the Tc–Tc pairs at 4.97 Å, all at 5.04 Å and none at 5.41 Å)", "energy_meV_per_magnetic_atom": -0.7}, {"order": "parallel spins", "energy_meV_per_magnetic_atom": 0}, {"order": "spins opposed in all of the Tc–Tc pairs at 4.97 Å, all at 5.04 Å and all at 5.41 Å", "energy_meV_per_magnetic_atom": 0.1}, {"order": "spins opposed in none of the Tc–Tc pairs at 4.97 Å, none at 5.04 Å and all at 5.41 Å", "energy_meV_per_magnetic_atom": 0.7}]}, "structure": {"cell": {"a": 5.965, "c": 7.815}, "sites": [["Rb", "1a", 0, 0, 0], ["Rb", "2d", "1/3", "2/3", 0.3412], ["Li", "1b", 0, 0, 0.5], ["Tc", "2d", "1/3", "2/3", 0.7689], ["O", "2d", "1/3", "2/3", 0.9919], ["O", "6i", 0.1739, 0.8261, 0.6837]], "relaxed_in": "r²SCAN", "starting_structure": "a calculated one from the Alexandria database"}, "ground_state": {"method": "r²SCAN", "program": "dft", "energy_above_hull_meV_per_atom": 51}, "notes_on_the_results": {"notes": ["By their coarse meshes of k-points, the list's energies can be several meV off.", "The runs in the list of orders had another structure, spin state or filling of the orbitals than the ground state, so their energies don't measure the coupling of its spins.", "The magnetic order is undecided, since the lowest states are too close to rank with confidence. One of them has a net moment of 2.0 μB per formula unit, and the values are for another. Spins are opposed in all of the Tc–Tc pairs at 4.99 Å and in none at 5.43 Å. The spins form (001) layers 3.6 to 4.2 Å apart, two up and two down.", "This is the lowest state found from 17 collinear starts. The list's distances and energies, per Tc, are from rougher runs with fewer k-points, on one structure close to the final one. With the two compared states relaxed and with the full k-points, this state lies 0.7 meV per Tc below parallel spins. In the rougher runs, an opposed order at +0.1 meV per Tc has a gap in r²SCAN that is 0.12 eV wider than parallel spins'. The list leaves out further states, from +3.2 up.", "Parallel spins gain 48 meV per Tc on leaving the crystal's symmetry, under which the electrons share a degenerate level's orbitals equally. That comes from filling some of those orbitals rather than others, together with the distortion, and mostly from the filling if the atoms hardly move. The comparison of the orders allows for it.", "A distortion to a lower symmetry strains the crystal by up to 1.2% and shifts atoms by up to 0.10 Å, which is averaged out in the structure that is given.", "Without a U, the gap in r²SCAN of a compound with moments on an open d shell can be several times too narrow."]}}